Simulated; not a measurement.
{"formula": "Y4FeAg", "space_group": "C2/c", "property": "orbital make-up of the electronic states", "method": {"name": "r²SCAN, with Löwdin's projections of the states", "program": "our DFT code", "known_error": "In our tests on 61 crystals, our DFT code and VASP agreed within 0.05 eV on a centre and 1 point on a share nine times in ten, but another choice of orbitals often changes a share by 10 to 60% of itself, and typically moves a centre by 0.1 eV, or by 0.3 for an early metal's d and 0.7 for a metal's p."}, "notes": ["Our DFT code projects the states on free atoms' orbitals, made orthogonal by Löwdin's method, and our own script averages over energy, so counts and shares are approximate.", "A shell's centre is the mean energy of the middle 80% of its filled states, over all its element's atoms, and its marks are the means around their 10% and 90% points. Its count includes its share of the bonds, so a formally empty shell has one too.", "Energies are from the Fermi level, and states are counted down to −12 eV, or −17 for Y 4d. A shell may have gaps between its marks, so its centre is a mean and needn't be a level. Weight in a distant band can pull a mark far out, and the centre too.", "Densities of states are of both spins, and are converged to about 5%, except beside narrow peaks and in dips. Those at the Fermi level are averaged over about 0.1 eV, so beside a steep edge they take in its tail.", "The rest of the states lies in shells that aren't named, such as most elements' outer s, or in no orbital, as between the atoms. Most metals' empty p shells aren't projected on, so their neighbours' counts and shares take in part of that weight.", "The d shell of Y is wide enough to take in part of the neighbours' states, so its weight in the filled states and at the Fermi level can be too high.", "The remaining notes are on the crystal's structure and ground state.", "r²SCAN puts the magnetic metals Cr, Fe and Co too low in energy beside many of their compounds, so one that has been made can seem unstable, most of all where that element is among its competing phases.", "r²SCAN can give a metal moments that are too large, or that the real one lacks, and can choose the wrong order."], "structure": {"cell": {"a": 8.52, "b": 12.562, "c": 6.171, "beta": 105.17}, "sites": [["Y", "8f", 0.1009, 0.1746, 0.0386], ["Y", "8f", 0.2106, 0.421, 0.4093], ["Fe", "4e", 0, 0.0014, 0.25], ["Ag", "4e", 0, 0.6268, 0.25]], "relaxed_in": "r²SCAN", "starting_structure": "a calculated one from the Alexandria database"}, "values": {"filled_shells": {"Y 4d": {"electrons_per_atom": 2.1, "centre_eV": -1.29, "lower_mark_eV": -3.4, "upper_mark_eV": -0.2}, "Fe 3d": {"electrons_per_atom": 6.8, "centre_eV": -2.19, "lower_mark_eV": -2.9, "upper_mark_eV": -0.5}, "Ag 4d": {"electrons_per_atom": 9.7, "centre_eV": -5.07, "lower_mark_eV": -5.2, "upper_mark_eV": -4.9}}, "states_at_the_fermi_level_per_eV_per_atom": 0.93, "mean_states_per_eV_per_atom_in_ranges_from_the_fermi_level": {"−1.5 to 0 eV": 0.99, "−0.3 to 0 eV": 1.03, "0 to 0.3 eV": 0.8, "0 to 1.5 eV": 1.07}, "shares_at_the_fermi_level_percent": {"Y 4d": 66, "Fe 3d": 17, "Ag 4d": 1, "the rest": 16}, "states_at_the_fermi_level_per_eV_per_atom_of_its_element": {"Y 4d": 0.92, "Fe 3d": 0.94, "Ag 4d": 0.058}}, "ground_state": {"method": "r²SCAN", "program": "our DFT code", "energy_above_hull_meV_per_atom": 95, "magnetic_order": "antiferromagnetic"}, "notes_on_the_results": {"notes": ["Within 1.5 eV of the Fermi level the density of states, per eV and atom and averaged over about 0.1 eV, is highest (1.43) at the upper end of that range. Within 1.5 eV of the Fermi level it is lowest (0.70) at −1.15 eV."]}, "run_times": {"this_property": ["Our DFT code, r²SCAN single point with density of states (24 atoms, 90 k-points, 528-point k-mesh for the density of states, spin-polarised): 3.5 min on 16 vCPUs (AMD EPYC)."]}}